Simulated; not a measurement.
{"formula": "ZrB12", "space_group": "Fm-3m", "property": "relaxed structure and ground state", "method": {"name": "PBEsol", "program": "dft", "in_general": "The crystal is relaxed with density functional theory in a plane-wave PAW code, using PBEsol, a GGA functional, with spin. DFT starts from a learned potential's guess (PET-MAD or PET-OMat) where that lies near the starting structure, and from the starting structure too where the guess goes far. A few collinear magnetic orders are tried wherever a moment survives, and the relaxation keeps the starting symmetry unless such an order lowers it. All this is at 0 K, for perfectly ordered crystals, without zero-point energy, spin–orbit coupling, a Hubbard U or long-range dispersion forces."}, "values": {"volume_Å3_per_atom": 7.68, "density_g_per_cm3": 3.67, "formation_energy_eV_per_atom": -0.229, "band_gap_eV": 0.0, "magnetic_order": "none"}, "structure": {"cell": {"a": 7.365}, "sites": [["Zr", "4a", 0, 0, 0], ["B", "48i", 0.5, 0.1695, 0.1695]], "relaxed_in": "PBEsol", "starting_structure": "a measured one from the Crystallography Open Database", "before_relaxation": {"space_group": "Fm-3m", "cell": {"a": 7.408}, "sites": [["Zr", "4a", 0, 0, 0], ["B", "48i", 0.5, 0.1698, 0.1698]]}}, "measured": ["Measured at 293 K: a = 7.408 Å (Zeitschrift für Kristallographie - New Crystal Structures 217, 301, 2002; COD 8100741). The relaxed volume is 1.7% smaller. In the measured cell, the relaxed fractional coordinates put every atom within 0.01 Å of its measured place."], "notes_on_the_results": {"notes": ["Relaxed ZrB₁₂: space group Fm-3m, 13 atoms in the primitive cell, 7.68 Å³ per atom, 3.67 g/cm³", "Neighbours: Zr has 24 B at 2.74 Å. B has 5 B (1 at 1.68 and 4 at 1.77 Å) and 2 Zr at 2.74 Å.", "Formation energy: −0.229 eV per atom, from hcp Zr (space group P6_3/mmc) and α-rhombohedral B (space group R-3m).", "Magnetism: no moments survive from a start with parallel spins.", "Band gap (PBEsol): none, so it is a metal. The density of states at the Fermi level, averaged over about 0.1 eV, is 0.10 per eV per atom."]}, "run_times": {"this_calculation": ["PBEsol single point, 4 runs (13 atoms): from 4 s (5×5×5 k-mesh, spin-polarised) to 5 s (7×7×7 k-mesh, spin-polarised, light settings) on 4 vCPUs (AMD EPYC), summing to 18 s.", "PBEsol relaxation (13 atoms, 7×7×7 k-mesh, 6 steps): 6 s on 4 vCPUs (AMD EPYC).", "PBEsol single point with band energies (13 atoms, 432 k-points, bands at 96 k-points): 6 s on 4 vCPUs (AMD EPYC).", "Together these used 2.0 vCPU-minutes."]}}